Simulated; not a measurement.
{"formula": "La4Ni2Au5", "space_group": "P2/m", "property": "relaxed structure and formation energy", "method": {"name": "r²SCAN", "program": "dft", "known_error": "On alloys and other crystals with few anions or none in our tests, it missed measured formation enthalpies by 0.05 eV per atom and volumes by 1.5% on average. Its competing phases and elements may have used any of our builds. Put on one zero, their energies agreed within 0.13 meV per atom in nine of ten, but about one magnetic run in fifty ended in another state."}, "notes": ["A learned potential took the relaxation's first steps, and DFT finished it. No distortion of lower symmetry was looked for, except any that an order of spins or orbitals brings, so the crystal may be unstable against one.", "The values with spin–orbit coupling rest on a further run, with no atom moved. All the others leave it out.", "The hull is built from a list of measured and predicted phases of these elements, in the same method. Most of those were relaxed by a learned potential and then loosely by DFT, which in a few left the potential's cell as it was.", "In our tests the cohesive energies of 22 transition metals missed by 0.4 eV per atom on average, and a compound carries its elements' errors in proportion.", "The states at the Fermi level are averaged over about 0.1 eV.", "A label such as La1 counts that element's sites, in the structure's order.", "The formation energy is relative to double hcp La, ferromagnetic fcc Ni and fcc Au.", "Our list of phases has no other structure of this formula, so none was compared."], "structure": {"cell": {"a": 7.307, "b": 3.98, "c": 8.939, "beta": 90.41}, "sites": [["La", "2m", 0.2565, 0, 0.61], ["La", "2m", 0.2871, 0, 0.1461], ["Ni", "2n", 0.4494, 0.5, 0.3746], ["Au", "1b", 0, 0.5, 0], ["Au", "2n", 0.0884, 0.5, 0.3575], ["Au", "2n", 0.3607, 0.5, 0.8732]], "relaxed_in": "r²SCAN", "before_relaxation": {"source": "a calculated one from the Alexandria database", "space_group": "P2/m", "cell": {"a": 7.419, "b": 4.005, "c": 8.874, "beta": 91.49}, "sites": [["La", "2m", 0.258, 0, 0.603], ["La", "2m", 0.2903, 0, 0.1453], ["Ni", "2n", 0.4418, 0.5, 0.3732], ["Au", "1b", 0, 0.5, 0], ["Au", "2n", 0.0785, 0.5, 0.3497], ["Au", "2n", 0.3587, 0.5, 0.8706]]}}, "values": {"formation_energy_eV_per_atom": -0.705, "energy_above_hull_meV_per_atom": 53, "cohesive_energy_eV_per_atom": 4.54, "band_gap_eV": 0.0, "states_at_fermi_level_per_eV_per_atom": 0.71, "unenhanced_sommerfeld_coefficient_mJ_per_K2_per_mol_of_atoms": 1.68, "density_g_per_cm3": 10.59, "volume_Å3_per_atom": 23.63, "magnetic_order": "none", "formation_energy_with_spin_orbit_eV_per_atom": -0.715, "band_gap_with_spin_orbit_eV": 0.0, "states_at_fermi_level_with_spin_orbit_per_eV_per_atom": 0.73, "dimensions_of_bonding": 3, "is_polar": false, "nearest_neighbours_Å": {"Ni–Ni": 2.36, "Ni–Au": 2.62, "Au–Au": 2.87, "La–Ni": 2.93}, "neighbours": {"La1": "4 Ni (2 at 2.93 and 2 at 3.23 Å), 6 Au (2 at 3.17, 2 at 3.23 and 2 at 3.24 Å) and 6 La at 3.97 to 4.22 Å", "La2": "2 Ni at 3.08 Å, 8 Au at 3.11 to 3.26 Å and 5 La at 3.97 to 4.15 Å", "Ni": "1 Ni at 2.36 Å, 2 Au at 2.62 and 2.64 Å and 6 La (2 at 2.93, 2 at 3.08 and 2 at 3.23 Å)", "Au1": "4 Au (2 at 2.88 and 2 at 3.26 Å) and 4 La at 3.17 Å", "Au2": "1 Ni at 2.64 Å, 2 Au at 2.87 and 3.26 Å and 6 La (2 at 3.11, 2 at 3.23 and 2 at 3.24 Å)", "Au3": "1 Ni at 2.62 Å, 2 Au at 2.88 and 3.04 Å and 6 La (2 at 3.17, 2 at 3.20 and 2 at 3.26 Å)"}, "lowest_mixture_of_other_formulas": [{"formula": "La3Au4", "space_group": "R-3", "share_of_atoms": 0.636, "formation_energy_eV_per_atom": -0.904, "structure_is_by_analogy": true}, {"formula": "LaNi2Au", "space_group": "Pmma", "share_of_atoms": 0.364, "formation_energy_eV_per_atom": -0.502, "structure_is_by_analogy": true}], "energy_above_that_mixture_meV_per_atom": 53}, "notes_on_the_results": {"notes": ["No lower state came from starting with parallel or opposed spins."]}, "run_times": {"relaxation_and_ground_state": ["The learned potential PET-OMat, first guess at the structure, which DFT may not use (11 atoms): 13 s on 4 vCPUs (AMD EPYC).", "r²SCAN single point, 5 runs (11 atoms): from 15 s (120 k-points, light settings) to 24 s (40 k-points, spin-polarised) on 4 vCPUs (AMD EPYC), summing to 99 s.", "r²SCAN single point, 9 runs: from 11 s (11 atoms, 336 k-points) to 30 s (22 atoms, 60 k-points, spin-polarised, light settings) on 16 vCPUs (AMD EPYC), summing to 3.0 min.", "r²SCAN relaxation, 2 runs (11 atoms): 18 s (140 k-points, 6 steps) and 26 s (336 k-points, 4 steps) on 16 vCPUs (AMD EPYC).", "r²SCAN single point with band energies (11 atoms, 168 k-points, bands at 255 k-points): 21 s on 16 vCPUs (AMD EPYC).", "r²SCAN single point with density of states (11 atoms, 72 k-points, 576-point k-mesh for the density of states): 17 s on 16 vCPUs (AMD EPYC).", "r²SCAN+SOC single point with density of states (11 atoms, 72 k-points, 576-point k-mesh for the density of states): 67 s on 16 vCPUs (AMD EPYC).", "Together these used 94 vCPU-minutes."]}}